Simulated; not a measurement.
{"formula": "Ti5Ru4Pd", "space_group": "P4/mmm", "property": "optical response and colour of a metal", "method": {"name": "r²SCAN", "program": "dft", "known_error": "In our tests on 21 metals, its reflectance near 633 nm missed the measured one by 4 percentage points in the median, but by 19 to 28 in copper, TiN and AuAl₂, and in an earlier test by 38 in VN."}, "notes": ["The spectrum is that of independent particles, without local fields or spin–orbit coupling. The free electrons' damping isn't calculated, but taken as 0.1 eV. The transitions between bands are smeared by 0.1 eV, and their lifetimes, which would smooth peaks and dips, are left out.", "A reflectance is a flat surface's at normal incidence, and the colour is that of its mirror reflection in daylight. They and ε are means over polarisations. The film is free-standing and has that mean ε, and the sunlight is AM1.5G. The sphere is far smaller than the wavelength, and a value for a range is a mean over photon energy.", "The lowest plasmon is taken as the first energy at which ε₁ rises through zero with an ε₂ under 2, or under 5 if that zero is sharp. The strongest peak of energy loss can lie far higher. Over 8 eV ε₁ often grazes zero, so the plasmon can be many eV wide, and another zero could have counted. Its energy hasn't been tested against measurement."], "structure": {"cell": {"a": 3.082, "c": 15.413}, "sites": [["Ti", "1a", 0, 0, 0], ["Ti", "2g", 0, 0, 0.1976], ["Ti", "2g", 0, 0, 0.3938], ["Ru", "2h", 0.5, 0.5, 0.0992], ["Ru", "2h", 0.5, 0.5, 0.2983], ["Pd", "1d", 0.5, 0.5, 0.5]], "relaxed_in": "r²SCAN", "starting_structure": "a calculated one from the Alexandria database"}, "values": {"unscreened_plasma_energy_of_free_electrons_eV": 3.66, "least_unscreened_plasma_energy_over_polarisations_eV": 3.3, "polarisation_of_plasmon_and_onset": "across c", "lowest_plasmon_eV": 10.95, "interband_onset_eV": null, "reflectance_percent": {"450 nm": 59, "550 nm": 55, "633 nm": 55, "650 nm": 55}, "permittivity_at_633_nm": {"ε1": 16, "ε2": 29}, "interband_ε2": {"0.5 eV": 49, "0.75 eV": 37, "1 eV": 29, "1.25 eV": 24, "1.5 eV": 20, "2 eV": 29, "3 eV": 26, "5 eV": 13}, "colour_CIELAB": {"L*": 79, "a*": 1, "b*": -3, "C*": 3}, "sunlight_absorbed_by_an_opaque_piece_percent": 44, "daylight_through_a_10_nm_film_percent": 14, "width_of_hyperbolic_range_eV": 0.0, "absorption_of_a_small_sphere_in_water_um2_per_um3": {"400 to 700 nm": 7.6, "700 to 1350 nm": 4.3}, "mean_interband_ε2_from_800_to_2500_nm": 30}, "ground_state": {"method": "r²SCAN", "program": "dft", "energy_above_hull_meV_per_atom": 30, "magnetic_order": "none"}, "notes_on_the_results": {"notes": ["The free electrons' plasma energy is 3.66 eV (3.8 across c and 3.3 along c). The plasmon is given for light polarised across c, where the crystal conducts best. That polarisation's ε₁ first rises through zero at 0.88 eV, but with an ε₂ of 31 that is too damped to count as a plasmon. The lowest zero that is sharp, or has little loss, is the plasmon at 10.95 eV.", "Up to 8 eV, the mean ε₂ of the transitions between bands has a local peak of 32 at 2.7 eV. For light polarised across c, the ε₂ of the transitions between bands is already over 1 at 0.3 eV, the lowest energy that is looked at, so no onset is given. A clear window, in which it stays under 1 just above the plasmon, is looked for only where the plasmon lies under 5 eV.", "At 633 nm, depending on the polarisation, it reflects 56% across c and 53% along c, a contrast of 4 points by the unrounded values.", "The absorption of a small sphere of it in water has no strong, clear peak between 0.5 and 5 eV, but rises to 33 μm² per μm³ by 5 eV. The sphere's plasmon needs ε₁ near −3.5 and a small ε₂.", "From 3.70 eV to 3.85 eV, ε₁ is negative for one polarisation and positive for another, and that is the widest of several such stretches. But to count as hyperbolic it has to be larger in size than ε₂ in both, and no such range is 0.05 eV wide. Within that stretch it comes nearest at 3.74 eV, where ε is 0.28 + 24i across c and −0.31 + 25i along c."]}, "run_times": {"this_property": ["r²SCAN single point with independent-particle optics (10 atoms, 392 k-points, 168 bands, k·p interpolation between the k-points): 2.5 min on 4 vCPUs (AMD EPYC)."]}}